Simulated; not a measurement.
{"series": "surface segregation, as the cover changes (dopant: Sb; crystal: Ge; face: (001)-2×1; in a cell of four dimers)", "what_changes": "the cover", "about": "These values are gathered from the members' own records, and the series may have further members that aren't given here. A pair of members is compared in the methods that have both. The methods disagree on it if two put it in opposite orders, each by more than any stated margin, and it's otherwise too close to tell if one is within that margin. Signs are counted likewise. A percentage is null where the mean size is within the margin. Agreement between methods doesn't show that they're right.", "quantities": [{"quantity": "the segregation energy from a deep layer to the lowest site in the outermost layer of the atoms that it replaces, with any cover left in place, in eV", "methods_and_checks": ["Plane-wave PAW DFT on slabs in the DFT code, with no zero-point terms. The structures were relaxed with r²SCAN+rVV10, and any other method is a single point on those. This sort of step missed our check against measurements. Against 6 measured segregation enthalpies on Si(001) and Ge(001), r²SCAN+rVV10 was off by 0.29 eV on average (53% of their mean size), and too low in 4. On the same structures the error was 0.30 eV (53%) in HSE06-D3(BJ), 0.26 eV (47%) in rev-vdW-DF2, 0.28 eV (51%) in RPBE. Of 9 differences over 0.3 eV between those cases, r²SCAN+rVV10 had the right sign in 8, and was off by 0.39 eV (72%) on average. The references are all one laboratory's, from growth that may not have reached equilibrium, and no compound was checked. RPBE has no dispersion term, so can put a state that dispersion binds, as it does a large adsorbed molecule, far too high. The methods' agreement is therefore also counted without it. "], "members": [{"member": "Cl", "note": "The program warned of one of its states in HSE06-D3(BJ) and rev-vdW-DF2.", "r²SCAN+rVV10": -0.3, "HSE06-D3(BJ)": -0.26, "rev-vdW-DF2": -0.06, "RPBE": 0.16}, {"member": "H", "r²SCAN+rVV10": 0.11, "HSE06-D3(BJ)": 0.16, "rev-vdW-DF2": 0.09, "RPBE": 0.11}, {"member": "none", "note": "Its own record lists a doubt.", "r²SCAN+rVV10": -1.24, "HSE06-D3(BJ)": -1.17, "rev-vdW-DF2": -0.95, "RPBE": -1.03}], "agreement": {"margin": 0.03, "all methods but RPBE": {"on_each_member's_sign": {"agree": 3, "disagree": 0}, "on_each_pair's_order": {"agree": 3, "disagree": 0}}, "all methods": {"on_each_member's_sign": {"agree": 2, "disagree": 1}, "on_each_pair's_order": {"agree": 2, "disagree": 1}}, "HSE06-D3(BJ) against r²SCAN+rVV10": {"on_each_member's_sign": {"agree": 3, "disagree": 0}, "on_each_pair's_order": {"agree": 3, "disagree": 0}, "mean_difference": 0.0533, "mean_absolute_difference_as_percent_of_the_mean_size": 9.7, "mean_absolute_difference_in_changes_between_members_as_percent_of_their_mean_size": 2.2}, "rev-vdW-DF2 against r²SCAN+rVV10": {"on_each_member's_sign": {"agree": 3, "disagree": 0}, "on_each_pair's_order": {"agree": 3, "disagree": 0}, "mean_difference": 0.17, "mean_absolute_difference_as_percent_of_the_mean_size": 33.3, "mean_absolute_difference_in_changes_between_members_as_percent_of_their_mean_size": 23.0}, "RPBE against r²SCAN+rVV10": {"on_each_member's_sign": {"agree": 2, "disagree": 1}, "on_each_pair's_order": {"agree": 2, "disagree": 1}, "mean_difference": 0.223, "mean_absolute_difference_as_percent_of_the_mean_size": 40.6, "mean_absolute_difference_in_changes_between_members_as_percent_of_their_mean_size": 34.1}}}, {"quantity": "the segregation energy from a deep layer to the lowest site in the second outermost layer of the atoms that it replaces, with any cover left in place, in eV", "methods_and_checks": ["Plane-wave PAW DFT on slabs in the DFT code, with no zero-point terms. The structures were relaxed with r²SCAN+rVV10, and any other method is a single point on those. This sort of step missed our check against measurements. Against 6 measured segregation enthalpies on Si(001) and Ge(001), r²SCAN+rVV10 was off by 0.29 eV on average (53% of their mean size), and too low in 4. On the same structures the error was 0.30 eV (53%) in HSE06-D3(BJ), 0.26 eV (47%) in rev-vdW-DF2, 0.28 eV (51%) in RPBE. Of 9 differences over 0.3 eV between those cases, r²SCAN+rVV10 had the right sign in 8, and was off by 0.39 eV (72%) on average. The references are all one laboratory's, from growth that may not have reached equilibrium, and no compound was checked. RPBE has no dispersion term, so can put a state that dispersion binds, as it does a large adsorbed molecule, far too high. The methods' agreement is therefore also counted without it. "], "members": [{"member": "Cl", "note": "The program warned of one of its states in HSE06-D3(BJ).", "r²SCAN+rVV10": -0.2, "HSE06-D3(BJ)": -0.16, "rev-vdW-DF2": -0.2, "RPBE": -0.19}, {"member": "H", "r²SCAN+rVV10": -0.17, "HSE06-D3(BJ)": -0.14, "rev-vdW-DF2": -0.14, "RPBE": -0.13}, {"member": "none", "note": "Its own record lists a doubt.", "r²SCAN+rVV10": -0.61, "HSE06-D3(BJ)": -0.63, "rev-vdW-DF2": -0.44, "RPBE": -0.53}], "agreement": {"margin": 0.03, "all methods but RPBE": {"on_each_member's_sign": {"agree": 3, "disagree": 0}, "on_each_pair's_order": {"agree": 2, "disagree": 0, "too_close_to_tell": 1}}, "all methods": {"on_each_member's_sign": {"agree": 3, "disagree": 0}, "on_each_pair's_order": {"agree": 2, "disagree": 0, "too_close_to_tell": 1}}, "HSE06-D3(BJ) against r²SCAN+rVV10": {"on_each_member's_sign": {"agree": 3, "disagree": 0}, "on_each_pair's_order": {"agree": 2, "disagree": 0, "too_close_to_tell": 1}, "mean_difference": 0.0167, "mean_absolute_difference_as_percent_of_the_mean_size": 9.2, "mean_absolute_difference_in_changes_between_members_as_percent_of_their_mean_size": 13.6}, "rev-vdW-DF2 against r²SCAN+rVV10": {"on_each_member's_sign": {"agree": 3, "disagree": 0}, "on_each_pair's_order": {"agree": 2, "disagree": 0, "too_close_to_tell": 1}, "mean_difference": 0.0667, "mean_absolute_difference_as_percent_of_the_mean_size": 20.4, "mean_absolute_difference_in_changes_between_members_as_percent_of_their_mean_size": 38.6}, "RPBE against r²SCAN+rVV10": {"on_each_member's_sign": {"agree": 3, "disagree": 0}, "on_each_pair's_order": {"agree": 2, "disagree": 0, "too_close_to_tell": 1}, "mean_difference": 0.0433, "mean_absolute_difference_as_percent_of_the_mean_size": 13.3, "mean_absolute_difference_in_changes_between_members_as_percent_of_their_mean_size": 15.9}}}, {"quantity": "the segregation energy from a deep layer to a bare top site, whose covering atom goes to the gas as half a molecule, in eV", "methods_and_checks": ["Plane-wave PAW DFT on slabs in the DFT code, with no zero-point terms. The structures were relaxed with r²SCAN+rVV10, and any other method is a single point on those. This sort of step missed our check against measurements. Against 6 measured segregation enthalpies on Si(001) and Ge(001), r²SCAN+rVV10 was off by 0.29 eV on average (53% of their mean size), and too low in 4. On the same structures the error was 0.30 eV (53%) in HSE06-D3(BJ), 0.26 eV (47%) in rev-vdW-DF2, 0.28 eV (51%) in RPBE. Of 9 differences over 0.3 eV between those cases, r²SCAN+rVV10 had the right sign in 8, and was off by 0.39 eV (72%) on average. The references are all one laboratory's, from growth that may not have reached equilibrium, and no compound was checked. RPBE has no dispersion term, so can put a state that dispersion binds, as it does a large adsorbed molecule, far too high. The methods' agreement is therefore also counted without it. "], "members": [{"member": "Cl", "note": "The program warned of one of its states in HSE06-D3(BJ).", "r²SCAN+rVV10": 0.09, "HSE06-D3(BJ)": 0.04, "rev-vdW-DF2": 0.22, "RPBE": -0.06}, {"member": "H", "r²SCAN+rVV10": -1.32, "HSE06-D3(BJ)": -1.35, "rev-vdW-DF2": -1.14, "RPBE": -1.26}], "agreement": {"margin": 0.03, "all methods but RPBE": {"on_each_member's_sign": {"agree": 2, "disagree": 0}, "on_each_pair's_order": {"agree": 1, "disagree": 0}}, "all methods": {"on_each_member's_sign": {"agree": 1, "disagree": 1}, "on_each_pair's_order": {"agree": 1, "disagree": 0}}, "HSE06-D3(BJ) against r²SCAN+rVV10": {"on_each_member's_sign": {"agree": 2, "disagree": 0}, "on_each_pair's_order": {"agree": 1, "disagree": 0}, "mean_difference": -0.04, "mean_absolute_difference_as_percent_of_the_mean_size": 5.7, "mean_absolute_difference_in_changes_between_members_as_percent_of_their_mean_size": 1.4}, "rev-vdW-DF2 against r²SCAN+rVV10": {"on_each_member's_sign": {"agree": 2, "disagree": 0}, "on_each_pair's_order": {"agree": 1, "disagree": 0}, "mean_difference": 0.155, "mean_absolute_difference_as_percent_of_the_mean_size": 22.0, "mean_absolute_difference_in_changes_between_members_as_percent_of_their_mean_size": 3.5}, "RPBE against r²SCAN+rVV10": {"on_each_member's_sign": {"agree": 1, "disagree": 1}, "on_each_pair's_order": {"agree": 1, "disagree": 0}, "mean_difference": -0.045, "mean_absolute_difference_as_percent_of_the_mean_size": 14.9, "mean_absolute_difference_in_changes_between_members_as_percent_of_their_mean_size": 14.9}}}]}